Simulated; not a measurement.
{"material": "amorphous Ge₁₅S₅₀Te₃₅", "nominal_atomic_percent": {"Ge": 15.0, "S": 50.0, "Te": 35.0}, "how_its_cells_were_made": "A learned potential (a NEP) cooled 6 melts of about 100 atoms (starting temperature 1200 K) at 0.7 K/ps, under 0.3 GPa, and another, PET-MAD, annealed them. VASP, in r²SCAN+rVV10 without spin, then relaxed each glass's atoms and volume at 0 K. The melts were cooled under a load, which was chosen to bring six trial glasses near their measured densities. So fast a quench leaves more disorder than a real glass has, and the composition may really crystallise or unmix.", "cells": 6, "density": {"method": "The volume that VASP's r²SCAN+rVV10 gave after the learned potential's quench.", "known_error": "It was about 4% under the measured density in 32 chalcogenide glasses and films.", "g_per_cm3": 3.94}, "thermal_conductivity": {"method": "Calculated by the harmonic theory of Allen and Feldman, in r²SCAN+rVV10 without spin, by our plane-wave PAW DFT code. That relaxed each cell's atoms again at its volume, to 0.003 eV/Å, and found its force constants by perturbation theory, at 300 eV and Γ. They were interpolated to 4×4×4 wavevectors, with the long-ranged forces of the Born charges. Those forces are left out in cells 2, 3, 4 and 6, and the levels there are smeared by 0.05 eV. A mode's diffusivity sums its couplings to the others by the heat flux, and we gave that sum's delta function a Gaussian's standard deviation of 0.44 to 0.46 meV, which is four spacings of the lower half of the modes. The modes have Bose–Einstein statistics, and the structure is frozen at every temperature. Anharmonicity, the long free paths of sound waves, any electrons' heat and a film's interfaces are left out.", "known_error": "It usually reads low, and it failed its check on changes. For about 35 chalcogenide glasses and films at room temperature, it gave a median of about 0.75 of the measured value, and 0.6 to 1.15 for eight in ten. Most bulk selenides read about 0.7, as did Ge₂Sb₂Te₅, the best-measured film, while one laboratory's films and two Te-rich glasses mostly read high. It followed the changes among bulk Ge–Ga–Se glasses, but among like tellurides it did worse than assuming none. Other temperatures are unchecked, and many such glasses soften or crystallise below 600 K.", "numerical_tests": "In tests on about ten chalcogenide cells, another k-point moved the value at 300 K by up to 4%, and the recommended 500 eV by about 1% at most. Leaving out the Born charges' forces lowered it by 2 to 6%. VASP's force constants, with our own sum, gave 7% more in one cell. Twice the atoms moved GeSe₂'s by −1 ± 3%.", "cautions": ["Some of these results are doubtful; see the notes after them."], "at_300_k_w_per_m_k": 0.141, "its_standard_error_over_the_cells": 0.003, "by_cell_at_300_k_w_per_m_k": {"1": 0.151, "2": 0.129, "3": 0.144, "4": 0.139, "5": 0.144, "6": 0.143}, "thermal_diffusivity_at_300_k_mm2_per_s": 0.112, "by_temperature_w_per_m_k": {"100 K": 0.126, "150 K": 0.134, "200 K": 0.138, "250 K": 0.14, "300 K": 0.141, "400 K": 0.143, "500 K": 0.143, "600 K": 0.144}, "notes_on_the_results": {"cautions": ["In cell 4, some interpolated modes away from Γ are imaginary, and are left out.", "Cell 4: Its response to a field was very uneven, or off by over 10% by the program's estimate, so it was run again without the field."]}}, "minimum_thermal_conductivity": {"method": "Cahill and Pohl's formula, for comparison, with the speeds of sound from Voigt's averages of VASP's r²SCAN+rVV10 elastic constants. For those a learned potential proposed how the ions follow a strain.", "known_error": "It reads high. For about 35 chalcogenides, the value at 300 K was a median 1.3 times the measured one, and 1.1 to 2.1 for eight in ten. Such cells' Young's moduli average about 14% under the measured ones, so the speeds are probably a little low.", "longitudinal_and_transverse_speeds_km_per_s": [2.4, 1.33], "at_300_k_w_per_m_k": 0.29, "at_high_temperature_w_per_m_k": 0.29}, "thermodynamics": {"method": "Our harmonic sums over the same r²SCAN+rVV10 modes of our DFT code, at constant volume.", "known_error": "They weren't checked against measurements. They leave out anharmonicity, expansion, the glass transition and the configurational entropy.", "heat_capacity_j_per_g_k": {"100 K": 0.218, "150 K": 0.265, "200 K": 0.293, "250 K": 0.309, "300 K": 0.32, "400 K": 0.331, "500 K": 0.337, "600 K": 0.34}, "vibrational_entropy_at_300_k_j_per_k_and_mole_of_atoms": 38.3, "zero_point_energy_mev_per_atom": 33.1}, "vibrations": {"method": "Our sums over the same harmonic r²SCAN+rVV10 modes and Allen–Feldman diffusivities of our DFT code, with the cells pooled. A participation ratio is 1 where all atoms share a mode's energy equally.", "known_error": "They weren't checked against measurements. In four cells of various glasses, VASP's wavenumbers agreed within about 5 cm⁻¹ (root mean square). So small a cell describes the lowest band poorly, and overstates a localised mode's participation ratio.", "columns": ["per cent of the modes", "their mean diffusivity in mm²/s", "per cent of the conductivity at 300 K", "their mean participation ratio at Γ", "per cent of the infrared intensity at Γ, by the Born charges of cells 1 and 5"], "by_wavenumber_per_cm": {"0 to 50": [15.8, 0.298, 45.6, 0.34, 2.7], "50 to 100": [21.8, 0.155, 32.4, 0.36, 6.3], "100 to 150": [16.6, 0.077, 12.0, 0.27, 9.6], "150 to 200": [13.7, 0.043, 5.4, 0.17, 10.4], "200 to 250": [3.1, 0.011, 0.3, 0.07, 2.5], "250 to 300": [3.3, 0.008, 0.2, 0.03, 11.1], "300 to 350": [8.6, 0.019, 1.3, 0.08, 17.7], "350 to 400": [10.0, 0.027, 2.0, 0.13, 28.2], "400 to 450": [5.3, 0.018, 0.7, 0.1, 10.2], "450 to 500": [1.4, 0.001, 0.0, 0.02, 1.4], "500 to 550": [0.4, 0.0, 0.0, 0.02, 0.0]}}, "run_times": ["r²SCAN+rVV10 relaxation, perturbation theory with a field and Allen–Feldman sums in our DFT code, 3 runs (100 atoms): 674 to 880 s each on 16 vCPUs (AMD EPYC).", "r²SCAN+rVV10 relaxation, perturbation theory and Allen–Feldman sums in our DFT code, 4 runs (100 atoms): 663 to 947 s each on 16 vCPUs (AMD EPYC)."]}